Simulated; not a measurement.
{"formula": "Y2MoTe3O12", "space_group": "Pnma", "property": "relaxed structure and formation energy", "method": {"name": "r²SCAN+rVV10", "program": "dft", "known_error": "On layered crystals in our tests, it missed measured formation enthalpies by 0.08 eV per atom and volumes by 1.9% on average. Its competing phases and elements may have used any of our builds. Put on one zero, their energies agreed within 0.13 meV per atom in nine of ten, but about one magnetic run in fifty ended in another state."}, "notes": ["A learned potential took the relaxation's first steps, and DFT finished it. No distortion of lower symmetry was looked for, except any that an order of spins or orbitals brings, so the crystal may be unstable against one.", "The values with spin–orbit coupling rest on a further run, with no atom moved. All the others leave it out.", "In our tests the cohesive energies of 22 transition metals missed by 0.4 eV per atom on average, and a compound carries its elements' errors in proportion.", "A label such as Te1 counts that element's sites, in the structure's order.", "Our list of phases has no other structure of this formula, so none was compared.", "In a wide-gap oxide of Ti, V, Nb, Ta, Mo or W, the gap in r²SCAN+rVV10 is typically 0 to 15% below the measured edge of absorption, by our tests."], "structure": {"cell": {"a": 17.364, "b": 11.098, "c": 5.189}, "sites": [["Y", "8d", 0.0609, 0.0777, 0.2467], ["Mo", "4c", 0.1772, 0.25, 0.7349], ["Te", "4c", 0.4515, 0.25, 0.7807], ["Te", "8d", 0.1709, 0.5863, 0.7279], ["O", "4c", 0.0377, 0.25, 0.4885], ["O", "4c", 0.1197, 0.25, 0.0234], ["O", "4c", 0.2703, 0.25, 0.849], ["O", "4c", 0.3587, 0.25, 0.354], ["O", "8d", 0.0104, 0.6151, 0.0982], ["O", "8d", 0.071, 0.5633, 0.5832], ["O", "8d", 0.1596, 0.5111, 0.0418], ["O", "8d", 0.1716, 0.1181, 0.5354]], "relaxed_in": "r²SCAN+rVV10", "before_relaxation": {"source": "a measured one from the Crystallography Open Database", "space_group": "Pnma", "cell": {"a": 17.457, "b": 11.097, "c": 5.184}, "sites": [["Y", "8d", 0.0611, 0.0784, 0.2468], ["Mo", "4c", 0.1795, 0.25, 0.7392], ["Te", "4c", 0.4521, 0.25, 0.7799], ["Te", "8d", 0.1697, 0.5862, 0.7288], ["O", "4c", 0.0349, 0.25, 0.4854], ["O", "4c", 0.1213, 0.25, 0.0224], ["O", "4c", 0.2683, 0.25, 0.8455], ["O", "4c", 0.3585, 0.25, 0.3521], ["O", "8d", 0.011, 0.6159, 0.0986], ["O", "8d", 0.0716, 0.5627, 0.5834], ["O", "8d", 0.1598, 0.5118, 0.0425], ["O", "8d", 0.1721, 0.1206, 0.5377]]}}, "values": {"formation_energy_eV_per_atom": -2.248, "energy_above_hull_meV_per_atom": 0, "cohesive_energy_eV_per_atom": 5.38, "band_gap_eV": 3.18, "gap_is_direct": true, "least_direct_gap_eV": 3.18, "density_g_per_cm3": 5.64, "volume_Å3_per_atom": 13.89, "magnetic_order": "none", "formation_energy_with_spin_orbit_eV_per_atom": -2.239, "band_gap_with_spin_orbit_eV": 3.18, "least_direct_gap_with_spin_orbit_eV": 3.18, "dimensions_of_bonding": 2, "is_polar": false, "nearest_neighbours_Å": {"Mo–O": 1.72, "Te–O": 1.84, "Y–O": 2.22}, "neighbours": {"Y": "8 O at 2.22 to 2.48 Å [YO₈ triangular dodecahedron]", "Mo": "5 O (1 at 1.72, 3 at 1.80 and 1 at 2.74 Å) [MoO₄ tetrahedron, angles 104 to 117°]", "Te1": "3 O (2 at 1.89 and 1 at 1.92 Å) [TeO₃ trigonal pyramid]", "Te2": "4 O (3 at 1.84 to 2.00 and 1 at 2.48 Å) [TeO₃ trigonal pyramid]", "O1": "1 Te at 1.92 Å, 2 Y at 2.32 Å and 1 Mo at 2.74 Å", "O2": "1 Mo at 1.80 Å and 2 Y at 2.46 Å", "O3": "1 Mo at 1.72 Å", "O4": "2 Te at 2.00 Å (131° apart)", "O5 and O6": "1 Te at 1.89 to 1.91 Å and 2 Y at 2.22 to 2.46 Å", "O7": "1 Te at 1.84 Å and 1 Y at 2.24 Å", "O8": "1 Mo at 1.80 Å, 1 Y at 2.48 Å and 1 Te at 2.48 Å"}, "shortest_distances_of_other_pairs_Å": {"Y–Y": 3.74, "Y–Mo": 3.76}, "lowest_mixture_of_other_formulas": [{"formula": "Y2Te4O11", "space_group": "C2/c", "share_of_atoms": 0.63, "formation_energy_eV_per_atom": -2.06, "structure_is_from": "the Materials Project"}, {"formula": "Y2Mo3O12", "space_group": "C2/c", "share_of_atoms": 0.315, "formation_energy_eV_per_atom": -2.764, "structure_is_by_analogy": true}, {"formula": "TeO2", "space_group": "P4_32_12", "share_of_atoms": 0.056, "formation_energy_eV_per_atom": -1.121, "structure_is_from": "the Materials Project"}], "energy_above_that_mixture_meV_per_atom": -19}, "measured": ["Measured at 298 K: a = 17.457 Å, b = 11.097 Å and c = 5.184 Å (Bang et al., Journal of Solid State Chemistry, 2013; COD 1562498). The relaxed volume is 0.4% smaller. In the measured cell, the relaxed fractional coordinates put every atom within 0.06 Å of its measured place.", "Measured: volume 13.95 Å³/atom (298 K, diffraction)."], "notes_on_the_results": {"notes": ["The hull is built from a list of measured and predicted phases of these elements, in the same method. Most of those were relaxed by a learned potential and then loosely by DFT, which in a few left the potential's cell as it was. Where a further search of such a phase's structure and magnetic order ended lower and lowers the hull, that result counts.", "Through its 8 O, Y shares edges with 3 Y, 1 Mo and 1 Te, and corners with 1 Mo and 5 Te. Through its 5 O, Mo shares edges with 2 Y, and corners with 2 Y and 3 Te. Through its 3 O, Te1 shares corners with 6 Y and 1 Mo. Through its 4 O, Te2 shares an edge with 1 Y, and corners with 2 Y, 1 Mo and 1 Te (Te–O–Te 131°).", "The strongest bonds, judged by their lengths, form layers, and the shortest contact between those is Te–O at 2.86 Å.", "The formation energy is relative to hcp Y (ferromagnetic in r²SCAN+rVV10, unlike the real metal; the moments lower that metal by about 40 meV per Y atom), bcc Mo, trigonal Te and O₂ molecules.", "The relaxed crystal is itself among the listed phases, one from the Materials Project, and the Materials Project or the COD lists a sample in its space group.", "No moments survive from a start with parallel spins.", "The band gap is direct, at Γ."]}, "run_times": {"relaxation_and_ground_state": ["The learned potential PET-MAD, first guess at the structure, which DFT may not use (72 atoms): 20 s on 4 vCPUs (AMD EPYC).", "r²SCAN+rVV10 single point, 2 runs (72 atoms): 13 s (6 k-points) and 34 s (12 k-points, spin-polarised) on 16 vCPUs (AMD EPYC).", "r²SCAN+rVV10 relaxation, 2 runs (72 atoms): 31 s (48 k-points, 2 steps) and 43 s (12 k-points, 9 steps) on 16 vCPUs (AMD EPYC).", "r²SCAN+rVV10 single point with band energies, 2 runs (72 atoms, 12 k-points): 21 s (bands at 4 k-points) and 48 s (bands at 39 k-points) on 16 vCPUs (AMD EPYC).", "r²SCAN+rVV10+SOC single point with band energies (72 atoms, 6 k-points, bands at 11 k-points): 74 s on 16 vCPUs (AMD EPYC).", "Together these used 72 vCPU-minutes."]}}